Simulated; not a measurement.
{"formula": "Ca3Ni3Si2", "space_group": "Pnma", "property": "orbital make-up of the electronic states", "method": {"name": "r²SCAN, with Löwdin's projections of the states", "program": "our DFT code", "known_error": "In our tests on 61 crystals, our DFT code and VASP agreed within 0.05 eV on a centre and 1 point on a share nine times in ten, but another choice of orbitals often changes a share by 10 to 60% of itself, and typically moves a centre by 0.1 eV, or by 0.3 for an early metal's d and 0.7 for a metal's p."}, "notes": ["Our DFT code projects the states on free atoms' orbitals, made orthogonal by Löwdin's method, and our own script averages over energy, so counts and shares are approximate.", "A shell's centre is the mean energy of the middle 80% of its filled states, over all its element's atoms, and its marks are the means around their 10% and 90% points. Its count includes its share of the bonds, so a formally empty shell has one too.", "Energies are from the Fermi level, and states are counted down to −12 eV, or −17 for Si 3p. A shell may have gaps between its marks, so its centre is a mean and needn't be a level. Weight in a distant band can pull a mark far out, and the centre too.", "Densities of states are of both spins, and are converged to about 5%, except beside narrow peaks and in dips. Those at the Fermi level are averaged over about 0.1 eV, so beside a steep edge they take in its tail.", "The rest of the states lies in shells that aren't named, such as most elements' outer s, or in no orbital, as between the atoms. Most metals' empty p shells aren't projected on, so their neighbours' counts and shares take in part of that weight.", "The empty d shell of Ca is projected on for the shares, and not for the counts.", "The d shell of Ca is wide enough to take in part of the neighbours' states, so its weight at the Fermi level can be too high."], "structure": {"cell": {"a": 9.207, "b": 3.921, "c": 18.062}, "sites": [["Ca", "4c", 0.1078, 0.25, 0.0703], ["Ca", "4c", 0.1241, 0.25, 0.6833], ["Ca", "4c", 0.1437, 0.25, 0.4312], ["Ni", "4c", 0.3057, 0.25, 0.8076], ["Ni", "4c", 0.3747, 0.25, 0.3142], ["Ni", "4c", 0.4437, 0.25, 0.6926], ["Si", "4c", 0.1251, 0.25, 0.2502], ["Si", "4c", 0.1246, 0.25, 0.8909]], "relaxed_in": "r²SCAN", "starting_structure": "a measured one from the Crystallography Open Database"}, "values": {"filled_shells": {"Ni 3d": {"electrons_per_atom": 9.0, "centre_eV": -2.06, "lower_mark_eV": -3.7, "upper_mark_eV": -0.9}, "Si 3p": {"electrons_per_atom": 3.6, "centre_eV": -3.11, "lower_mark_eV": -5.1, "upper_mark_eV": -0.6}}, "states_at_the_fermi_level_per_eV_per_atom": 0.53, "mean_states_per_eV_per_atom_in_ranges_from_the_fermi_level": {"−1.5 to 0 eV": 1.06, "−0.3 to 0 eV": 0.64, "0 to 0.3 eV": 0.44, "0 to 1.5 eV": 0.58}, "shares_at_the_fermi_level_percent": {"Ni 3d": 34, "Ca 3d": 28, "Si 3p": 19, "the rest": 19}, "states_at_the_fermi_level_per_eV_per_atom_of_its_element": {"Ca 3d": 0.39, "Ni 3d": 0.48, "Si 3p": 0.39}}, "ground_state": {"method": "r²SCAN", "program": "our DFT code", "energy_above_hull_meV_per_atom": 0, "magnetic_order": "none"}, "notes_on_the_results": {"notes": ["Within 1.5 eV of the Fermi level the density of states, per eV and atom and averaged over about 0.1 eV, is highest (2.21) at −1.35 eV. It stays above half of that from −1.58 to −1.02 eV, which reaches beyond those 1.5 eV. Within 1.5 eV of the Fermi level it is lowest (0.44) at +0.15 eV."]}, "run_times": {"this_property": ["Our DFT code, r²SCAN single point with density of states, 2 runs (32 atoms, 108 k-points, 476-point k-mesh for the density of states): 4.4 to 5.8 min each on 16 vCPUs (AMD EPYC).", "Of these, the runs added for the analysis of the shells (methods run: r²SCAN) used 92 vCPU-minutes.", "Of these, the runs added for the analysis of the Fermi level (methods run: r²SCAN) used 70 vCPU-minutes.", "A calculation may also rest on runs that weren't added for it."]}}